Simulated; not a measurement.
{"formula": "GdPd2O4", "space_group": "I4_1/a", "property": "band gap", "method": {"name": "HSE06, without phonons or spin–orbit coupling", "program": "dft", "known_error": "In our tests HSE06 left no gap in two magnets that are measured to have one of about 1 eV or more."}, "notes": ["The calculation keeps the crystal's symmetry, so it could miss a gap that needs orbitals or charges to order, or atoms to pair.", "The remaining notes are on the crystal's structure and ground state.", "Without a U, r²SCAN can turn an insulating oxide or halide with moments into a metal.", "r²SCAN can choose the wrong magnetic order in a metal."], "caution": "The crystal's structure or ground state is in some doubt; see the notes after the results.", "structure": {"origin_choice": 2, "cell": {"a": 5.789, "c": 10.089}, "sites": [["Gd", "4a", 0, 0.25, 0.125], ["Pd", "8d", 0, 0, 0.5], ["O", "16f", 0.1537, 0.0556, 0.3237]], "relaxed_in": "r²SCAN", "starting_structure": "a calculated one from the Materials Project"}, "values": {"band_gap_eV": 0.0}, "ground_state": {"method": "r²SCAN", "program": "dft", "energy_above_hull_meV_per_atom": 0, "band_gap_eV": 0.0, "magnetic_order": "antiferromagnetic", "kind_of_order_is_decided_in_this_method": false}, "notes_on_the_results": {"notes": ["The remaining notes are on the crystal's structure and ground state.", "The magnetic order is undecided, since the lowest states are too close to rank with confidence."]}, "run_times": {"this_property": ["HSE06 single point with band energies, 2 runs (14 atoms, 5×5×5 k-mesh, bands at 6 k-points, spin-polarised): 5.7 to 7.8 min each on 16 vCPUs (Intel Xeon).", "PBEsol+U single point, 2 runs (14 atoms, 16 k-points, spin-polarised): 9 s each on 4 vCPUs (Intel Xeon).", "PBEsol+U search for the lowest filling of the orbitals (14 atoms, 16 k-points, spin-polarised, light settings): 24 s on 4 vCPUs (Intel Xeon 6975P-C).", "Together these used 3.6 vCPU-hours."]}}